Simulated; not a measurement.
{"formula": "TiMoGaC", "space_group": "P-6m2", "property": "Bader charges", "method": {"name": "r²SCAN, with Bader's analysis of the density", "program": "our DFT code", "known_error": "In our tests on over 100 crystals, our DFT code's and VASP's mean charges of an element differed by 0.01 e in the median, and by about 0.3 e at most, in perchlorates, where our DFT code's match a calculation with all the electrons."}, "notes": ["Sites are numbered by element in the order of the structure's list, and are given only where an element's atoms differ by 0.05 e or more.", "A Bader charge is not an oxidation state: in a salt it's usually smaller, and in an alloy it also counts how the atoms share the space.", "Our own script averages the atoms' charges, and gives any maximum of the density on a bond between two like atoms of a non-metal or metalloid to those atoms.", "Electrons between the atoms, as in an electride, count as an atom's unless the density has a maximum there."], "values": {"mean_charges_e": {"Ti": 1.49, "Mo": 0.86, "Ga": -0.63, "C": -1.73}, "charges_of_unlike_sites_e": {"Ga1": -0.3, "Ga2": -0.95}, "mean_basin_volumes_Å3": {"Ti": 9.5, "Mo": 13.9, "Ga": 18.9, "C": 10.8}}, "structure": {"cell": {"a": 3.046, "c": 13.199}, "sites": [["Ti", "2g", 0, 0, 0.3361], ["Mo", "2h", "1/3", "2/3", 0.1604], ["Ga", "1a", 0, 0, 0], ["Ga", "1d", "1/3", "2/3", 0.5], ["C", "2i", "2/3", "1/3", 0.2506]], "relaxed_in": "r²SCAN", "starting_structure": "a calculated one from the Open Quantum Materials Database"}, "ground_state": {"method": "r²SCAN", "program": "our DFT code", "energy_above_hull_meV_per_atom": 31, "magnetic_order": "none"}, "run_times": {"this_property": ["Our DFT code, r²SCAN single point with Bader charges (8 atoms, 1,024 k-points): 28 s on 4 vCPUs (AMD EPYC)."]}}